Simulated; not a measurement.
{"formula": "HoP5", "space_group": "P2_1/m", "property": "effective masses", "method": {"name": "r²SCAN without spin–orbit coupling or phonons, as the bare bands' conductivity masses, averaged over each edge's carriers at 300 K", "program": "Our DFT code and BoltzTraP2 26.3.1"}, "notes": ["A carrier's mass is the harmonic mean over directions.", "The distance to the next band is the least at one k-point, among the states within 0.1 eV of the edge.", "Real 4f levels, which are left out, can lie within the gap, and then take the place of a band edge.", "Coordinates of k are in the reciprocal axes of the conventional cell.", "The remaining notes are on the crystal's structure and ground state.", "Ho is calculated as trivalent, with its 4f electrons held in the core, so their moment and levels are left out. Its PAW file is pslibrary's, regenerated with an added f projector that was set by agreement with VASP."], "caution": "Some of these results are doubtful; see the notes after them.", "values": {"electron_mass_mₑ": 0.49, "electron_masses_by_direction_mₑ": {"at 14° from the normal to the bc plane": 0.34, "at 14° from c": 0.44, "along b": 1.0}, "electron_density_of_states_mass_mₑ": 0.72, "effective_density_of_conduction_states_at_300_K_per_cm3": 1.5e+19, "conduction_bottom_at": "near k = (0, 0.08, 0.5)", "distance_to_the_next_conduction_band_eV": 0.74, "hole_mass_mₑ": 0.74, "hole_masses_by_direction_mₑ": {"at 12° from a": 0.54, "along b": 0.66, "at 12° from the normal to the ab plane": 1.5}, "hole_density_of_states_mass_mₑ": 0.75, "effective_density_of_valence_states_at_300_K_per_cm3": 1.6e+19, "valence_top_at": "zone-boundary point k = (0.5, 0, 0)", "distance_to_the_next_valence_band_eV": 0.19}, "structure": {"cell": {"a": 4.945, "b": 9.382, "c": 5.342, "beta": 102.37}, "sites": [["Ho", "2e", 0.0028, 0.25, 0.3474], ["P", "2e", 0.278, 0.25, 0.893], ["P", "4f", 0.2866, 0.5289, 0.4037], ["P", "4f", 0.3842, 0.5924, 0.0445]], "relaxed_in": "r²SCAN", "starting_structure": "a calculated one from the Materials Project"}, "ground_state": {"method": "r²SCAN", "program": "our DFT code", "energy_above_hull_meV_per_atom": 0, "magnetic_order_without_4f_moments": "none"}, "notes_on_the_results": {"notes": ["The gap of these bands, 0.31 eV, is well under HSE06's, 0.67, so their edges may be other states than the real ones, or have other shapes.", "The remaining notes are on the crystal's structure and ground state.", "In r²SCAN, a gap as narrow as this crystal's is often half the real one, or less."], "on_the_method": {"known_error": "These bands' gap is far from HSE06's, which our tests don't cover, and a light band's mass can then be off by a factor of two or more."}}, "run_times": {"this_property": ["Our DFT code, r²SCAN single point with band energies, 6 runs (12 atoms, 108 k-points): from 6 s (bands at 320 k-points) to 14 s (bands at 287 k-points) on 16 vCPUs (AMD EPYC), summing to 58 s.", "Our DFT code, r²SCAN single point with band energies (12 atoms, 108 k-points, bands at 1 k-point): 6 s on 4 vCPUs (AMD EPYC).", "BoltzTraP2, band interpolation and Boltzmann transport (12 atoms, 3 bands, 663 irreducible k-points): 23 s on 4 vCPUs (Intel Xeon).", "Together these used 17 vCPU-minutes."]}}